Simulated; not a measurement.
{"formula": "Ru2AsP3", "space_group": "Pm", "property": "Pockels effect", "method": {"name": "r²SCAN perturbation theory for χ⁽²⁾, the Raman tensors, the Born charges and the vibrations at Γ, in a clamped cell at 0 K and at low optical frequency", "program": "The DFT code, with our own scripts for combining those by Veithen, Gonze and Ghosez's formula", "known_error": "In our tests on three crystals whose gaps in r²SCAN are under 1.5 eV, CdSe's r was 0.9 times the measured one, GaAs's 1.4 times, and CuCl's had the wrong sign."}, "notes": ["r is in Voigt's notation, with x, y and z along a, b and c. Symmetry gives the entries that aren't listed, and all change sign in the inverted crystal.", "Each largest value is over all polarisations of the light and directions of the field. The field's sense, which isn't given, is the one that makes r positive, and its parts' signs follow that.", "A field E changes the refractive index n by −n³rE/2.", "The electrons' and the ions' parts are given for the six largest entries only."], "caution": "The crystal's structure or ground state is in some doubt; see the notes after the results.", "values": {"largest_r_pm_per_V": 1.22, "largest_n3r_pm_per_V": 98.0, "largest_n3r_over_the_permittivity_along_the_field_pm_per_V": 3.47, "of_the_largest_r": {"light_polarised": "at θ = 76° from z and φ = 0° from x", "field": "at θ = 71° from z and φ = 0° from x", "electrons_part_pm_per_V": 0.82, "ions_part_pm_per_V": 0.4, "clamped_permittivity_along_the_field": 28.3, "vibrations_that_give_most": [{"frequency_cm-1": 245, "part_pm_per_V": 0.23, "kinetic_energy": "66% on Ru and 30% on As"}, {"frequency_cm-1": 413, "part_pm_per_V": -0.21, "kinetic_energy": "91% on P"}, {"frequency_cm-1": 298, "part_pm_per_V": 0.2, "kinetic_energy": "39% on Ru, 34% on As and 28% on P"}]}, "r_pm_per_V": {"r11": -1.14, "r21": -0.88, "r33": -0.52, "r31": -0.47, "r62": -0.37, "r13": -0.34, "r23": -0.3, "r42": -0.14, "r51": -0.12, "r53": -0.1}, "electrons_parts_pm_per_V": {"r11": -0.83, "r21": -0.27, "r33": -0.27, "r31": -0.07, "r62": -0.22, "r13": -0.09}, "ions_parts_pm_per_V": {"r11": -0.31, "r21": -0.62, "r33": -0.25, "r31": -0.39, "r62": -0.15, "r13": -0.26}, "refractive_indices_for_light_polarised": {"along b": 3.95, "at θ = 83° from z and φ = 0° from x": 4.307, "at θ = 7° from z and φ = 180° from x": 4.472}}, "structure": {"cell": {"a": 5.197, "b": 2.923, "c": 5.98, "beta": 90.81}, "sites": [["Ru", "1a", 0, 0, 0], ["Ru", "1b", 0.4843, 0.5, 0.5135], ["As", "1a", 0.8341, 0, 0.3807], ["P", "1a", 0.1681, 0, 0.6423], ["P", "1b", 0.332, 0.5, 0.134], ["P", "1b", 0.6586, 0.5, 0.882]], "relaxed_in": "r²SCAN", "starting_structure": "a calculated one from the Open Quantum Materials Database"}, "ground_state": {"method": "r²SCAN", "program": "dft", "energy_above_hull_meV_per_atom": 14, "magnetic_order": "none"}, "notes_on_the_results": {"notes": ["The electrons' response keeps r²SCAN's own gap, which is about 0.5 eV on its k-mesh, though a mesh can miss the band edges. The cell is clamped, as above its acoustic resonances, so the part that a piezoelectric strain adds is left out.", "The product n³r is largest for about the same light and field as r.", "The ratio of n³r to the clamped permittivity along the field is largest for about the same light and field as r.", "The remaining notes are on the crystal's structure and ground state.", "In r²SCAN, a gap as narrow as this crystal's is often half the real one, or less."]}, "run_times": {"this_property": ["r²SCAN DFPT Raman tensors and χ⁽²⁾ with their ground state (6 atoms, 160 k-points, 784-point k-mesh for the density and further k-points of its own for the field's response): 3.0 min on 16 vCPUs (AMD EPYC).", "r²SCAN DFPT Γ-point phonons, permittivity and Born charges with their ground state (6 atoms, 240 k-points, further k-points of its own for the field's response): 35 s on 16 vCPUs (AMD EPYC).", "Together these used 57 vCPU-minutes."]}}